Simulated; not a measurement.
{"formula": "GdScO3", "space_group": "Pnma", "property": "orbital make-up of the electronic states", "method": {"name": "r²SCAN, with Löwdin's projections of the states", "program": "our DFT code", "known_error": "In our tests on 61 crystals, our DFT code and VASP agreed within 0.05 eV on a centre and 1 point on a share nine times in ten, but another choice of orbitals often changes a share by 10 to 60% of itself, and typically moves a centre by 0.1 eV, or by 0.3 for an early metal's d and 0.7 for a metal's p."}, "notes": ["Our DFT code projects the states on free atoms' orbitals, made orthogonal by Löwdin's method, and our own script averages over energy, so counts and shares are approximate.", "A shell's centre is the mean energy of the middle 80% of its filled states, over all its element's atoms, and its marks are the means around their 10% and 90% points. Its count includes its share of the bonds, so a formally empty shell has one too.", "What a shell has below the lowest energy that is counted, as in the 2s bands of N, O and F, is left out, so its count can be short.", "r²SCAN puts Gd's filled 4f states about 3 eV too high, and its empty ones too low.", "Energies are from the valence-band top, and states are counted down to −12 eV. A shell may have gaps between its marks, so its centre is a mean and needn't be a level. Weight in a distant band can pull a mark far out, and the centre too.", "The shares of the highest filled and the lowest empty state are means over any states that are degenerate with them. Those within 0.3 eV can differ, since a flatter band nearby can outweigh that state.", "The rest of the states lies in shells that aren't named, such as most elements' outer s, or in no orbital, as between the atoms. Most metals' empty p shells aren't projected on, so their neighbours' counts and shares take in part of that weight.", "The d shells of Gd and Sc are wide enough to take in part of the neighbours' states, so their weight in the filled states can be too high.", "These states are calculated without spin–orbit coupling, which would split Gd 4f.", "The remaining notes are on the crystal's structure and ground state.", "The gap in r²SCAN is typically 20 to 30% too narrow, by our tests.", "r²SCAN can choose the wrong magnetic order, or give one to a crystal that really has none."], "caution": "The crystal's structure or ground state is in some doubt; see the notes after the results.", "values": {"filled_shells": {"Gd 5d": {"electrons_per_atom": 1.2, "centre_eV": -2.19, "lower_mark_eV": -3.2, "upper_mark_eV": -0.8}, "Gd 4f": {"electrons_per_atom": 7.1, "centre_eV": -2.21, "lower_mark_eV": -2.5, "upper_mark_eV": -1.5}, "Sc 3d": {"electrons_per_atom": 1.2, "centre_eV": -2.21, "lower_mark_eV": -3.2, "upper_mark_eV": -0.9}, "O 2p": {"electrons_per_atom": 4.9, "centre_eV": -1.62, "lower_mark_eV": -3.0, "upper_mark_eV": -0.4}}, "shares_within_0.3_eV_of_the_valence_band_top_percent": {"O 2p": 91, "Gd 4f": 4, "Gd 5d": 1, "Sc 3d": 1, "the rest": 2}, "shares_within_0.3_eV_of_the_conduction_band_bottom_percent": {"Gd 4f": 83, "Sc 3d": 12, "Gd 5d": 3, "O 2p": 2, "the rest": 1}, "shares_of_the_highest_filled_state_percent": {"O 2p": 97, "Gd 5d": 1, "the rest": 2}, "shares_of_the_lowest_empty_state_percent": {"Gd 4f": 52, "Sc 3d": 40, "Gd 5d": 4, "O 2p": 2, "the rest": 1}}, "structure": {"cell": {"a": 5.749, "b": 7.945, "c": 5.479}, "sites": [["Gd", "4c", 0.0605, 0.25, 0.4819], ["Sc", "4a", 0, 0, 0], ["O", "4c", 0.4497, 0.25, 0.6222], ["O", "8d", 0.1955, 0.5639, 0.6931]], "relaxed_in": "r²SCAN", "starting_structure": "a measured one from the Crystallography Open Database"}, "ground_state": {"method": "r²SCAN", "program": "our DFT code", "energy_above_hull_meV_per_atom": 0, "magnetic_order": "antiferromagnetic"}, "notes_on_the_results": {"notes": ["The remaining notes are on the crystal's structure and ground state.", "Learned potentials relaxed some other structures of this formula and put them higher, and DFT didn't calculate them, so one may still be lower."]}, "run_times": {"this_property": ["Our DFT code, r²SCAN single point with density of states (20 atoms, 100 k-points, 700-point k-mesh for the density of states, spin-polarised): 3.1 min on 16 vCPUs (Intel Xeon)."]}}